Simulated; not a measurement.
{"formula": "VF5", "space_group": "P2_12_12_1", "property": "lattice thermal conductivity", "of": {"temperature_K": 300}, "method": {"name": "the phonons' Boltzmann equation with three-phonon, four-phonon and isotope scattering, and wave-like tunnelling between branches, on forces from r²SCAN+rVV10", "program": "The DFT code, phono3py 4.13 and FourPhonon 1.3, with our own scripts for the force constants", "known_error": "Our test against measurement left out runs that failed such a check."}, "notes": ["An element's sites are numbered in the order in which the structure lists them.", "Wavevectors q are in the reciprocal axes of the conventional cell.", "The remaining notes are on the crystal's structure and ground state.", "The gap of a halide in r²SCAN+rVV10 is typically 25 to 35% too narrow, by our tests."], "caution": "Some of these results are doubtful; see the notes after them.", "values": {"conductivity_W_per_m_K": null}, "structure": {"cell": {"a": 4.721, "b": 5.187, "c": 12.226}, "sites": [["V", "4a", 0.2781, 0.1272, 0.3934], ["F", "4a", 0.0308, 0.814, 0.0382], ["F", "4a", 0.1307, 0.8644, 0.4582], ["F", "4a", -0.0998, 0.5936, 0.2265], ["F", "4a", -0.0797, 0.0299, 0.8559], ["F", "4a", 0.0946, 0.5672, 0.8642]], "relaxed_in": "r²SCAN+rVV10", "starting_structure": "a calculated one from the Materials Project"}, "ground_state": {"method": "r²SCAN+rVV10", "program": "dft", "energy_above_hull_meV_per_atom": 0, "magnetic_order": "none"}, "notes_on_the_results": {"notes": ["The conductivity isn't settled, since much of the heat would pass by tunnelling between modes, which this method overestimates in a crystal of weakly bound layers, chains or molecules.", "The solution itself came to 0.74 W/(m K), as a mean over directions. That and the figures below may be far off, and count as no values. The force constants were fitted to the forces in 70 randomly displaced supercells, with Born charges found by perturbation theory with r²SCAN.", "By direction, the solution came to 1.12 W/(m K) along a, 0.57 along b and 0.53 along c. The lowest isn't settled, since much of it is tunnelling between modes, which this method overestimates across weakly bound layers or chains. The middle principal value, 0.57, may be too high, since 41% of it is tunnelling between modes, which this method overestimates across weakly bound chains or molecules.", "The heat capacity is 2.58 MJ/(m³ K). In displacements as large as classical thermal motion's, the cubic forces are 17% of the harmonic ones. The strongest bonds set that figure, which says little of a loosely held atom. Over all the modes, most of which carry little heat, the phonons' widths are on average 7.9% of their frequencies, and would be 5.0% without four-phonon scattering. Four-phonon collisions make 31% of the scattering of those that carry the heat.", "Half of the heat is carried by phonons below 49 cm⁻¹, and nine tenths below 295, in a spectrum that reaches 860 and whose widest gap runs from 520 to 677. Half is carried by free paths of over 1.6 nm, in modes that hold 3.1% of the heat capacity. Half is carried by phonons that are faster than 1.5 km/s, and half by those that live longer than 1.3 ps. These medians follow whichever modes still carry the heat, so more scattering can raise them.", "By frequency, in steps of 100 cm⁻¹ from zero, the shares of the heat are 67, 10, 13, 2, 2, 0 and 0%, with 5% above 700. By branch, counted from the lowest at each wavevector, the first 6 carry 18, 18, 9, 7, 8 and 4%, and the other 66 together 38%.", "These are the 8 modes with the largest shares of the heat on this mesh of 243 wavevectors, each with its number of equivalent wavevectors, its frequency, speed and lifetime, and their joint share: branch 2 at q = (0, 1/9, 0), ×2, 14 cm⁻¹, 1.8 km/s, 15 ps, 2.1%; branch 3 at q = (0, 1/9, 0), ×2, 21 cm⁻¹, 2.8 km/s, 5.8 ps, 2.0%; branch 2 at q = (1/9, 1/9, 1/3), ×8, 26 cm⁻¹, 1.7 km/s, 4.2 ps, 1.9%; branch 1 at q = (0, 1/9, 0), ×2, 13 cm⁻¹, 1.8 km/s, 13 ps, 1.8%; branch 1 at q = (0, 0, 1/3), ×2, 14 cm⁻¹, 1.6 km/s, 10 ps, 1.8%; branch 1 at q = (1/9, 0, 0), ×2, 14 cm⁻¹, 1.9 km/s, 9.0 ps, 1.8%; branch 1 at q = (1/9, 1/9, 1/3), ×8, 25 cm⁻¹, 1.8 km/s, 3.1 ps, 1.7%; branch 2 at q = (1/9, 0, 0), ×2, 15 cm⁻¹, 1.9 km/s, 8.6 ps, 1.6%. The modes nearest Γ also stand for the longer waves that the mesh misses, so their shares, and those of the lowest frequencies, depend on the mesh. The four-phonon rates are sampled at random, so the lifetime and share of a mode that is scattered mostly that way can be far off.", "It would be 38% higher without four-phonon scattering, the same with one isotope of each element, and 1% lower by relaxation times, which treat every collision as resisting the flow. Tunnelling between modes gives 46% of it, or 0.34 W/(m K), which is left out of the shares of the heat above. Our own correction for the longest sound waves, which phono3py's mesh samples poorly, gives 6% of the conductivity. In grains of 100 nm, whose walls scatter every phonon, it is 0.72 W/(m K), or 97% as much. That includes 0.34 W/(m K) of tunnelling, which was calculated again with the walls' scattering added to the modes' widths. Of the heat in those grains, tunnelling aside, half is carried below 50 cm⁻¹ and nine tenths below 299, and the lowest three branches carry 42%. Tunnelling isn't calculated again for the mean values without four-phonon scattering and with one isotope of each element, but is held at 0.34 W/(m K).", "By the fitted force constants, the lowest optical mode at Γ is 30 cm⁻¹, moving the atoms mostly along a, with 66% of its kinetic energy on F (17% on F2 and 14% on F4) and 34% on V; and the lowest mode of the waves that double the cell, at q = (0, 0, 1/2), is 21 cm⁻¹, moving the atoms mostly along b, with 67% of its kinetic energy on F (15% on F2 and 14% on F4) and 33% on V. Under 40 cm⁻¹ the fit can be off by tens of cm⁻¹, and can hide a weak instability. A mode can be low because its atoms are heavy, so these shares needn't show which atom is held most loosely.", "At 300 K its phonons are strongly damped. Heat then also shifts their frequencies, which is left out, and can change the value by a third or more.", "In its harmonic spectrum, by frozen waves, a mode at Γ or on the zone's boundary is too soft, beside the calculation's noise, to be sure of its frequency or that it's real.", "The remaining notes are on the crystal's structure and ground state.", "The crystal's relaxation moved far from the starting structure."]}, "run_times": {"this_property": ["Drawing of randomly displaced supercells: 2 s on 4 vCPUs (AMD EPYC).", "r²SCAN+rVV10 single point, 74 runs: from 5 s (72 atoms, 4 k-points) to 57 s (120 atoms, 4 k-points) on 16 vCPUs, summing to 15 min.", "r²SCAN DFPT permittivity and Born charges with their ground state (24 atoms, 32 k-points, further k-points of its own for the field's response): 15 s on 16 vCPUs (AMD EPYC).", "phono3py and FourPhonon, phonon Boltzmann transport with three-phonon scattering and randomly sampled four-phonon processes, after a fit of force constants to given forces (24 atoms, 243 three-phonon q-points): 6.8 min on 16 vCPUs (AMD EPYC).", "Together these used 6.0 vCPU-hours."]}}